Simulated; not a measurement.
{"formula": "TiGe2O6", "space_group": "C2/c", "property": "spin–orbit splittings at the band edges", "method": {"name": "r²SCAN with spin–orbit coupling", "program": "dft", "known_error": "In our tests on 11 semiconductors with no atom heavier than tellurium, r²SCAN's split-off energies were typically 5% under the measured ones (in Carrier and Wei, arXiv:cond-mat/0403409), while its gaps are usually too narrow, and its spin splittings have had only one test against measurement (Sakano et al., arXiv:1205.3005)."}, "notes": ["The bands, and so the gap, were made self-consistent with spin–orbit coupling, with no atom moved.", "The crystal has an inversion, which with time reversal keeps every level twofold, so no band's spins are split.", "Coordinates of k are in the reciprocal axes of the conventional cell.", "The remaining notes are on the crystal's structure and ground state.", "In a wide-gap oxide of Ti, V, Nb, Ta, Mo or W, the gap in r²SCAN is typically 0 to 15% below the measured edge of absorption, by our tests."], "structure": {"cell": {"a": 9.968, "b": 8.891, "c": 5.554, "beta": 109.84}, "sites": [["Ti", "4e", 0, 0.1019, 0.25], ["Ge", "8f", 0.2049, 0.4139, 0.2571], ["O", "8f", 0.1076, 0.0681, 0.6252], ["O", "8f", 0.1345, 0.4768, 0.9442], ["O", "8f", 0.1418, 0.23, 0.2447]], "relaxed_in": "r²SCAN", "starting_structure": "a calculated one from the Materials Project"}, "values": {"r²SCAN_gap_without_the_coupling_eV": 3.81, "r²SCAN_gap_with_the_coupling_eV": 3.81, "valence_top_at": "zone-boundary point k = (1, 0, 0)", "conduction_bottom_at": "near k = (0, 0.62, 0)", "valence_spin_splitting_meV": 0, "valence_spin_splitting_coefficient_α_eV_Å": 0, "conduction_spin_splitting_meV": 0, "conduction_spin_splitting_coefficient_α_eV_Å": 0}, "ground_state": {"method": "r²SCAN", "program": "dft", "energy_above_hull_meV_per_atom": 51, "magnetic_order": "none"}, "notes_on_the_results": {"notes": ["Without the coupling, neither edge is a threefold level that lies clear of the other bands, so no split-off energy is given.", "The remaining notes are on the crystal's structure and ground state.", "The crystal's relaxation began in space group P2_1/c with 36 atoms in the primitive cell, and ended within 0.03 Å of the higher symmetry of space group C2/c."]}, "run_times": {"this_property": ["r²SCAN+SOC single point with band energies (18 atoms, 36 k-points, with a search for the band edges over many further k-points): 15 s on 16 vCPUs (AMD EPYC)."]}}